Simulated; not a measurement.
{"formula": "Cu2ZnGeS4", "space_group": "I-42m", "property": "point defect", "of": {"defect": "F on S's site"}, "method": {"name": "r²SCAN supercell at one k-point, searched from several starting structures in PBEsol, corrected for its size, and set against HSE06's band edges", "program": "VASP 6.6.1, with our DFT code for the band edges and the permittivity, and pydefect 0.10.1 for the correction", "known_error": "Twenty donors' levels were 0.15 eV from measured ones on average, but the seven deeper than 0.1 eV were 0.4 off and the worst 1.4; formation energies were 0.5 eV off for Schottky and Frenkel pairs, nearly all in halides, and a like calculation of neutral oxygen vacancies was 0.8 eV off."}, "notes": ["Charges from +1 to −3 were calculated, in a supercell of 48 atoms whose images lie 9.9 Å apart. There, at one mean-value k-point, away from Γ, VASP relaxed 15 defect structures with PBEsol, and then, with r²SCAN, the best at each charge that the defect held. A relaxation stops, often at its first step in the second functional, once it is predicted to gain under 4 meV more in the first or 8 meV in the second, and that gain is counted. One that runs out of steps may have up to 50 meV left. The size correction (after Kumagai and Oba) uses a static permittivity of 10.0 to 10.7 by axis.", "F₂ is taken as no richer than at 1000 K and 1 bar, and all else is at 0 K.", "The remaining notes are on the crystal's structure and ground state.", "r²SCAN puts Cu's and Ag's filled d levels too high, so such a compound's gap is typically 0.6 to 1.1 eV too narrow, and can close."], "caution": "Some of these results are doubtful; see the notes after them.", "values": {"host_band_gap_eV": 1.64, "stable_charges": [1, -1], "transition_levels": [{"charges": "+1/-1", "above_valence_band_eV": 0.85, "below_conduction_band_eV": 0.79}], "formation_energy_with_fermi_level_at_valence_band_top_eV": {"+1": 0.76, "-1": 2.46, "-2": 4.57, "-3": 6.73}, "formation_energy_with_fermi_level_in_mid_gap_eV": 1.58, "growth_for_these_energies": {"favours_the_defect": "most", "chemical_potentials_from_elements_at_0_K_eV": {"F": -3.32, "S": -0.66}, "in_equilibrium_with": ["elemental Ge", "solid ZnS from the Materials Project", "solid Cu₅Ge₂S₇ (structure by analogy)", "solid ZnGeF₆ (structure by analogy)"]}}, "structure": {"cell": {"a": 5.28, "c": 10.626}, "sites": [["Cu", "4d", 0, 0.5, 0.25], ["Zn", "2a", 0, 0, 0], ["Ge", "2b", 0, 0, 0.5], ["S", "8i", 0.2422, 0.2422, 0.373]], "relaxed_in": "r²SCAN", "starting_structure": "a calculated one from the Materials Project"}, "ground_state": {"method": "r²SCAN", "program": "our DFT code", "energy_above_hull_meV_per_atom": 0, "magnetic_order": "none"}, "notes_on_the_results": {"notes": ["Aligned by the mean electrostatic potential, HSE06's valence-band top lies 0.67 eV below r²SCAN's, and its conduction-band bottom 0.16 eV above r²SCAN's, whose gap is 0.81 eV with the supercell's settings. Unless it is said below, a deep level stays put while those edges move, so its depth changes by that edge's shift.", "The level (+1/−1) takes more than one electron at once (negative U), and there the charge 0 lies 0.54 eV higher with its hole self-trapped (and its self-interaction taken out).", "At a charge of +1, it has 1 Ge at 1.83 Å and 1 Zn at 2.44 Å, where S had 1 Ge at 2.26 Å, 2 Cu at 2.28 Å and 1 Zn at 2.35 Å, and lies 0.7 Å off the site. At a charge of −1, it has 1 Zn at 1.94 Å and 2 Cu at 2.35 to 2.39 Å, where S had 1 Ge at 2.26 Å, 2 Cu at 2.28 Å and 1 Zn at 2.35 Å, and lies 0.9 Å off the site.", "These further numbers aren't settled. The distortion that traps the hole costs 0.66 eV, so that its light would peak at 0.67 eV.", "With the Fermi level at the valence-band top, the formation energy is 2.15 eV at a charge of 0. By these runs that charge is never stable.", "The size correction reaches 2.0 eV, so the energy at a charge of −3 is less sure. Only the nearest neighbours are listed, so longer bonds may be left out.", "Another form of this crystal is 5 meV per atom lower, so this one may be unstable to a distortion that this supercell can't hold."]}, "run_times": {"this_property": ["Our DFT code, r²SCAN single point (8 atoms, 75 k-points): 4 s on 4 vCPUs (AMD EPYC).", "Our DFT code, HSE06 single point with band energies (8 atoms, 5×5×5 k-mesh, bands at 1 k-point): 28 s on 16 vCPUs (AMD EPYC).", "Our DFT code, r²SCAN single point with band energies (8 atoms, 147 k-points, bands at 4 k-points): 6 s on 4 vCPUs (AMD EPYC).", "Our DFT code, r²SCAN DFPT Γ-point phonons, permittivity and Born charges with their ground state (8 atoms, 245 k-points, 2,400-point non-uniform k-mesh for the field's response in a reduced basis): 9.8 min on 16 vCPUs (AMD EPYC).", "pydefect, finite-size charge corrections, 19 runs: 2 to 3 s each on 4 vCPUs, summing to 51 s.", "Its runs, timed or not, include those on the perfect crystal, and any on an element, but not those behind its hull of competing phases."]}}